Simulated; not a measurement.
{"formula": "Cs2Hg3I8·H2O", "space_group": "Cm", "property": "effective masses", "method": {"name": "r²SCAN+rVV10 without spin–orbit coupling or phonons, as the bare bands' conductivity masses, averaged over each edge's carriers at 300 K", "program": "The DFT code and BoltzTraP2 26.3.1", "known_error": "In our tests against HSE06 with spin–orbit coupling, r²SCAN's mean masses were 8% off for the electrons of 12 semiconductors and 13% off for the holes of nine, which were mostly too light."}, "notes": ["A carrier's mass is the harmonic mean over directions.", "The distance to the next band is the least at one k-point, among the states within 0.1 eV of the edge.", "Spin–orbit coupling on its heavy atoms can change the masses markedly.", "The remaining notes are on the crystal's structure and ground state.", "The gap of a halide in r²SCAN+rVV10 is typically 25 to 35% too narrow, by our tests.", "With spin–orbit coupling a gap in r²SCAN+rVV10 is usually too narrow, so it needn't be nearer the real one than the gap without."], "structure": {"cell": {"a": 7.401, "b": 21.71, "c": 7.627, "beta": 107.65}, "sites": [["Cs", "4b", 0, 0.1235, 0], ["Hg", "2a", 0.2378, 0, 0.5642], ["Hg", "4b", 0.3556, 0.1955, 0.6394], ["O", "2a", 0.8173, 0, 0.8069], ["H", "2a", 0.6923, 0, 0.8232], ["H", "2a", 0.7929, 0, 0.6747], ["I", "2a", 0.3709, 0, 0.9392], ["I", "2a", 0.8806, 0, 0.3261], ["I", "4b", 0.0091, 0.3045, 1.0119], ["I", "4b", 0.4544, 0.0976, 0.444], ["I", "4b", 0.4495, 0.3103, 0.4946]], "relaxed_in": "r²SCAN+rVV10", "starting_structure": "a measured one from the Crystallography Open Database"}, "values": {"electron_mass_mₑ": 0.35, "electron_masses_by_direction_mₑ": {"at 13° from [101]": 0.25, "at 11° from [10−1]": 0.35, "along b": 0.55}, "electron_density_of_states_mass_mₑ": 0.34, "effective_density_of_conduction_states_at_300_K_per_cm3": 5e+18, "conduction_bottom_at": "Γ", "distance_to_the_next_conduction_band_eV": 0.64, "hole_mass_mₑ": 1.9, "hole_masses_by_direction_mₑ": {"at 9° from a": 1.3, "along b": 1.8, "at 9° from the normal to the ab plane": 3.4}, "hole_density_of_states_mass_mₑ": 2.5, "effective_density_of_valence_states_at_300_K_per_cm3": 1e+20, "valence_top_at": "Γ", "distance_to_the_next_valence_band_eV": 0.0}, "ground_state": {"method": "r²SCAN+rVV10", "program": "dft", "energy_above_hull_meV_per_atom": 0, "magnetic_order": "none"}, "run_times": {"this_property": ["r²SCAN+rVV10 single point with band energies, 6 runs (16 atoms, 20 k-points): from 23 s (bands at 38 k-points) to 98 s (bands at 255 k-points) on 16 vCPUs (AMD EPYC), summing to 6.2 min.", "BoltzTraP2, band interpolation and Boltzmann transport (16 atoms, 7 bands, 600 irreducible k-points): 17 s on 4 vCPUs (AMD EPYC).", "Together these used 1.7 vCPU-hours."]}}